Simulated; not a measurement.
{"formula": "Y4Ir3Pd", "space_group": "P4/mmm", "property": "Bader charges", "method": {"name": "r²SCAN, with Bader's analysis of the density", "program": "our DFT code", "known_error": "In our tests on over 100 crystals, our DFT code's and VASP's mean charges of an element differed by 0.01 e in the median, and by about 0.3 e at most, in perchlorates, where our DFT code's match a calculation with all the electrons."}, "notes": ["Sites are numbered by element in the order of the structure's list, and are given only where an element's atoms differ by 0.05 e or more.", "A Bader charge is not an oxidation state: in a salt it's usually smaller, and in an alloy it also counts how the atoms share the space.", "Our own script averages the atoms' charges, and gives any maximum of the density on a bond between two like atoms of a non-metal or metalloid to those atoms.", "Electrons between the atoms, as in an electride, count as an atom's unless the density has a maximum there.", "The values leave out spin–orbit coupling."], "caution": "The crystal's structure or ground state is in some doubt; see the notes after the results.", "values": {"mean_charges_e": {"Y": 1.68, "Ir": -1.83, "Pd": -1.25}, "charges_of_unlike_sites_e": {"Ir1": -1.73, "Ir2": -1.91, "Ir3": -1.85}, "mean_basin_volumes_Å3": {"Y": 14.1, "Ir": 27.3, "Pd": 23.8}}, "structure": {"cell": {"a": 4.831, "c": 6.945}, "sites": [["Y", "4i", 0, 0.5, 0.2466], ["Ir", "1a", 0, 0, 0], ["Ir", "1b", 0, 0, 0.5], ["Ir", "1c", 0.5, 0.5, 0], ["Pd", "1d", 0.5, 0.5, 0.5]], "relaxed_in": "r²SCAN", "starting_structure": "a calculated one from the Alexandria database"}, "ground_state": {"method": "r²SCAN", "program": "our DFT code", "energy_above_hull_meV_per_atom": 2, "magnetic_order": "ferromagnetic", "kind_of_order_is_decided_in_this_method": false}, "notes_on_the_results": {"notes": ["The remaining notes are on the crystal's structure and ground state.", "The magnetic order is undecided, since the lowest states are too close to rank with confidence. DFT often gives a metal weak moments that the real one lacks, so this one's may not be real."]}, "run_times": {"this_property": ["Our DFT code, r²SCAN single point with Bader charges (8 atoms, 576 k-points, spin-polarised): 66 s on 4 vCPUs (AMD EPYC)."]}}